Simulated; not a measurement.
{"formula": "RhPd", "space_group": "P3m1", "property": "plasma frequency and Fermi velocity", "method": {"name": "r²SCAN", "program": "The DFT code and BoltzTraP2 26.3.1", "known_error": "In our tests on 28 metals, its plasma frequencies missed the measured ones by 13% in the median and were mostly too high, most of all in the magnets Fe and FeSn, at 1.7 and 2.6 times the measured."}, "notes": ["BoltzTraP2 interpolated the bands from 1117 irreducible k-points. The sums over the Fermi surface are at 300 K, without spin–orbit coupling. The plasma frequency is Drude's, unscreened. All electrons are taken to have one mean free path λ, which isn't calculated. Correlations that make electrons heavier are left out."], "caution": "The crystal's structure or ground state is in some doubt; see the notes after the results.", "values": {"plasma_frequency_eV": 5.92, "rms_fermi_velocity_1e5_m_per_s": 3.64, "resistivity_times_mean_free_path_1e-16_ohm_m2": 6.08, "lowest_plasma_frequency_eV": 4.74, "highest_plasma_frequency_eV": 6.43, "resistivity_times_mean_free_path_along_best_axis_1e-16_ohm_m2": 5.2, "resistivity_times_mean_free_path_along_worst_axis_1e-16_ohm_m2": 9.22}, "structure": {"cell": {"a": 2.724, "c": 8.922}, "sites": [["Rh", "1a", 0, 0, 0], ["Rh", "1b", "1/3", "2/3", 0.2364], ["Pd", "1a", 0, 0, 0.4892], ["Pd", "1c", "2/3", "1/3", 0.7484]], "relaxed_in": "r²SCAN", "starting_structure": "a calculated one from the Alexandria database"}, "ground_state": {"method": "r²SCAN", "program": "dft", "energy_above_hull_meV_per_atom": 59, "magnetic_order": "none", "kind_of_order_is_decided_in_this_method": false}, "notes_on_the_results": {"notes": ["The plasma frequency is 6.43 eV in the ab plane and 4.74 along c, with a root mean square of 5.92. On their own k-mesh, these sums have 1.45 states per eV and atom at the Fermi level.", "The resistivity times λ is 5.20 × 10⁻¹⁶ Ω m² in the ab plane and 9.22 along c, with a harmonic mean of 6.08.", "The remaining notes are on the crystal's structure and ground state.", "Another structure of this formula, one from Alexandria in space group R-3m, lies 16 meV per atom below the crystal.", "The magnetic order is undecided, since the lowest states are too close to rank with confidence."]}, "run_times": {"this_property": ["r²SCAN single point with band energies, 4 runs (4 atoms, 980 k-points): from 21 s (bands at 180 k-points) to 32 s (bands at 320 k-points) on 4 vCPUs (Intel Xeon), summing to 1.8 min.", "r²SCAN single point with band energies (4 atoms, 980 k-points, bands at 1,117 k-points): 11 s on 16 vCPUs (Intel Xeon).", "BoltzTraP2, band interpolation and Boltzmann transport, 3 runs (4 atoms, 11 bands): from 13 s (180 irreducible k-points) to 29 s (1,117 irreducible k-points) on 4 vCPUs (AMD EPYC), summing to 56 s.", "Together these used 14 vCPU-minutes."]}}